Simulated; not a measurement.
{"material": "amorphous Al₃₉Ta₃₁Ti₃₀ oxide", "nominal_atomic_percent": {"Al": 13.18, "O": 66.22, "Ta": 10.47, "Ti": 10.14}, "how_its_cells_were_made": "The learned potential PET-MAD-S 1.6 cooled 6 melts of about 101 atoms (starting temperature 4000 to 4400 K) at 88 to 98 K/ps, with its pressure corrected to DFT's, to 45% of their starting temperature, and then to 300 K in a few ps. VASP, in r²SCAN+rVV10 without spin, then relaxed each glass's atoms and volume at 0 K. Springs kept the hot anions from pairing. So fast a quench leaves more disorder than a real glass has, and the composition may really crystallise or unmix.", "cell": "Number 6 of 6. One cell's values scatter about the glass's.", "atoms_in_the_cell": {"Al": 13, "O": 67, "Ta": 11, "Ti": 10}, "structure": {"method": "A learned potential's quench, last relaxed in r²SCAN+rVV10 by our DFT code.", "cubic_cell_side_angstrom": 10.691, "positions_angstrom": {"Al": [[8.2, 6.84, 6.5], [10.51, 8.02, 8.51], [6.92, 6.05, 1.12], [7.54, 4.74, 9.21], [8.69, 6.07, 3.66], [3.51, 1.6, 8.6], [5.35, 7.78, 4.86], [1.68, 8.97, 1.21], [5.84, 5.89, 7.39], [2.24, 8.53, 5.64], [5.04, 8.66, 0.78], [0.91, 5.18, 3.23], [1.52, 5.3, 9.13]], "O": [[10.51, 1.58, 8.46], [1.15, 7.19, 5.6], [7.61, 5.7, 7.74], [2.05, 9.22, 10.02], [5.75, 4.28, 6.12], [4.56, 2.76, 9.47], [8.13, 7.57, 1.28], [6.03, 4.34, 0.87], [1.53, 9.56, 2.95], [0.1, 9.73, 8.24], [1.12, 3.9, 2.06], [5.49, 7.02, 1.18], [1.13, 9.95, 5.47], [0.75, 7.5, 1.09], [2.26, 3.87, 10.02], [8.11, 2.19, 1.62], [2.49, 1.25, 10.17], [7.45, 5.29, 2.67], [3.82, 2.91, 1.32], [2.24, 1.44, 2.36], [2.07, 0.54, 7.93], [8.79, 0.33, 10.1], [5.75, 5.07, 9.07], [3.18, 3.4, 4.36], [1.05, 1.85, 5.51], [2.19, 6.35, 3.2], [9.09, 5.79, 5.32], [7.93, 3.21, 4.1], [3.35, 5.23, 6.06], [3.47, 5.37, 1.12], [5.15, 0.74, 2.88], [0.19, 1.91, 0.3], [7.19, 0.2, 7.86], [9.32, 0.57, 6.51], [5.81, 8.95, 3.56], [8.02, 10.34, 4.08], [0.73, 4.6, 4.88], [4.81, 6.31, 3.84], [1.08, 4.7, 7.45], [4.96, 7.49, 7.87], [9.8, 6.92, 7.39], [8.16, 5.57, 10.61], [7.1, 8.81, 9.23], [10.05, 5.83, 2.57], [8.28, 8.65, 6.38], [1.29, 7.09, 8.78], [3.42, 8.46, 1.51], [4.63, 0.26, 8.25], [6.41, 6.8, 5.89], [6.16, 1.07, 5.36], [3.31, 0.72, 4.51], [0.45, 10.26, 0.76], [3.07, 2.74, 7.25], [7.91, 2.6, 6.86], [6.53, 9.54, 1.04], [5.83, 9.43, 6.12], [3.32, 5.9, 9.27], [0.07, 5.34, 10.2], [2.77, 8.68, 7.32], [4.56, 8.91, 9.8], [3.78, 8.71, 4.85], [8.14, 7.7, 3.82], [8.03, 3.03, 9.34], [8.87, 9.94, 1.7], [9.57, 8.04, 10.01], [5.48, 3.32, 3.55], [10.41, 1.09, 3.06]], "Ta": [[1.9, 2.8, 0.83], [7.74, 10.31, 5.9], [9.52, 0.99, 1.39], [1.4, 0.47, 3.79], [0.58, 0.57, 6.8], [3.13, 7.84, 8.88], [0.94, 0.21, 9.73], [8.53, 1.53, 8.41], [4.45, 4.36, 10.36], [9.94, 6.55, 0.63], [5.66, 9.45, 8.13]], "Ti": [[3.66, 6.67, 2.27], [3.98, 2.13, 3.04], [7.56, 9.01, 2.8], [4.47, 4.73, 4.78], [0.18, 5.87, 6.19], [6.82, 2.84, 5.49], [7.04, 3.48, 2.5], [4.91, 10.49, 4.46], [8.11, 9.17, 10.68], [2.18, 3.69, 6.1]]}}, "density": {"method": "The volume that VASP's r²SCAN+rVV10 gave after the learned potential's quench.", "known_error": "It was 4% from the measured density (root mean square) in 45 oxide glasses and dense films.", "g_per_cm3": 5.29}, "thermal_conductivity": {"method": "Calculated by the harmonic theory of Allen and Feldman, in r²SCAN+rVV10 without spin, by our plane-wave PAW DFT code. That relaxed the cell's atoms again at its volume, to 0.003 eV/Å, and found its force constants by perturbation theory, at 500 eV and Γ. They were interpolated to 4×4×4 wavevectors, with the long-ranged forces of the Born charges. A mode's diffusivity sums its couplings to the others by the heat flux, and we gave that sum's delta function a Gaussian's standard deviation of 1.3 meV, which is four spacings of the lower half of the modes. The modes have Bose–Einstein statistics, and the structure is frozen at every temperature. Anharmonicity, the long free paths of sound waves, any electrons' heat and a film's interfaces are left out.", "known_error": "It usually reads low, and it failed its check on films. For about 55 bulk oxide glasses at room temperature, it gave a median 0.8 of the measured value, and 0.65 to 1.1 for eight in ten. About a quarter of those were measured as diffusivities, which we multiplied by our own heat capacities. For 19 oxide and nitride films the median was 0.8 too, but that range was 0.5 to 1.6, and it predicted the changes between one laboratory's films no better than assuming none. In–Zn and In–Ga–Zn oxides read 0.45 to 0.75, and no oxide of Hf or Zr could be checked. Other temperatures are nearly unchecked, and the cold values can be much lower still, as Si₃N₄'s was at 100 K.", "at_300_k_w_per_m_k": 0.917, "along_x_y_and_z_at_300_k_w_per_m_k": [0.9, 0.919, 0.931], "by_temperature_w_per_m_k": {"100 K": 0.388, "150 K": 0.579, "200 K": 0.726, "250 K": 0.836, "300 K": 0.917, "400 K": 1.02, "500 K": 1.08, "600 K": 1.12}}, "dielectric_response": {"method": "Perturbation theory in r²SCAN+rVV10 by our DFT code, on a shifted 2×2×2 mesh, with the ions' part from the harmonic modes at Γ. One soft mode can dominate that part in a cell.", "known_error": "These weren't themselves checked against measurements. In 356 oxide cells both constants were a median 2% above those of a method in VASP, whose static constant erred by about 25% against measured oxides. That one was 1.6 to 1.8 times too high for five of nine films with much La or Zr, and only 0.4 to 0.6 of the four highest measured constants, those of Nb₂O₅, SrTa₂O₆, LaLuO₃ and a bismuth borate.", "electronic_dielectric_constant": 4.02, "static_dielectric_constant": 14.9, "mean_born_charges_e": {"Al": 3.23, "O": -2.24, "Ta": 5.74, "Ti": 4.5}}, "run_times": ["r²SCAN+rVV10 relaxation, perturbation theory with a field and Allen–Feldman sums in our DFT code (101 atoms): 472 s on 16 vCPUs (AMD EPYC)."]}